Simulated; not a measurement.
{"series": "Core levels after adsorption of ZrCp(NMe2)3 on the metals, nitrides and oxides that meet in selective deposition", "what_changes": "the surface", "about": "These values are gathered from the members' own records, and the series may have further members that aren't given here. A pair of members is compared in the methods that have both. The methods disagree on it if two put it in opposite orders, each by more than any stated margin, and it's otherwise too close to tell if one is within that margin. Signs are counted likewise. A percentage is null where the mean size is within the margin. Agreement between methods doesn't show that they're right.", "quantities": [{"quantity": "Zr 3d5/2 binding energy from the Fermi level, in eV", "methods_and_checks": ["Plane-wave PAW DFT in VASP 6.6.1, as the difference of total energies with and without a core hole, corrected on a surface for the hole's periodic images. Each functional takes the same structure, which r²SCAN+rVV10 in our DFT code relaxed, mostly from a learned potential's proposal. Each element's binding energies are tied to one measured line, so the functionals' agreement on their size shows little, and it's their changes between members that test them. The runs have a frozen core, and on our test molecules r²SCAN's 2p shifts of Al, Si, P and S were on average 6 to 7% larger than all-electron PySCF's, by up to 0.6 eV, and some metals' were off by as large a share or more. A small shift whose initial- and final-state parts nearly cancel can be off by a larger one. A member with unlike atoms of an element gives the sort that its note names. Unless the quantity names an element, that atom can be of another element from one member to the next, as the one that binds comes first. Outside metals each face has its own zero, its vacuum level, so a change of binding energy between faces includes that of their potentials, and spectra wouldn't show it as it stands. Members can differ in their site and coverage, and their own records have the known errors."], "members": [{"member": "bare Cu(111)", "note": "3d5/2 of Zr in ZrCp(NMe2)3, bonded to 3 N and 5 C; its sort is unchecked against measurements", "r²SCAN": 180.87, "RPBE": 180.72, "PBEsol": 180.6}, {"member": "bare Ru(0001)", "note": "3d5/2 of Zr in ZrCp(NMe2)3, bonded to H, 3 N and C, and to 2 Ru of the surface; its own record has a doubt; its sort is unchecked against measurements", "r²SCAN": 179.94, "RPBE": 179.83, "PBEsol": 179.73}, {"member": "Ru(0001), with a quarter layer of O in hcp hollows (2×2)", "note": "3d5/2 of Zr in ZrCp(NMe2)3, bonded to 3 N and 5 C, and to O of the surface; its sort is unchecked against measurements", "r²SCAN": 180.63, "RPBE": 180.47, "PBEsol": 180.33}, {"member": "bare Mo(110)", "note": "3d5/2 of Zr in ZrCp(NMe2)3, bonded to 3 N and 5 C; its sort is unchecked against measurements", "r²SCAN": 180.33, "RPBE": 180.22, "PBEsol": 180.15}, {"member": "Mo(110), with half a layer of O in threefold hollows (2×1)", "note": "3d5/2 of Zr in ZrCp(NMe2)3, bonded to 3 N and 5 C, and to 2 O of the surface; its sort is unchecked against measurements", "r²SCAN": 181.0, "RPBE": 180.84, "PBEsol": 180.75}, {"member": "bare W(110)", "note": "3d5/2 of Zr in ZrCp(NMe2)3, bonded to 3 N, H and 2 C, and to W of the surface; its own record has a doubt; its sort is unchecked against measurements", "r²SCAN": 180.05, "RPBE": 179.92, "PBEsol": 179.84}, {"member": "bare TiN(100)", "note": "3d5/2 of Zr in ZrCp(NMe2)3, bonded to 3 N and 5 C, and to N of the surface; its sort is unchecked against measurements", "r²SCAN": 180.85, "RPBE": 180.72, "PBEsol": 180.67}], "agreement": {"margin": 0.1, "all methods": {"on_each_member's_sign": {"agree": 7, "disagree": 0}, "on_each_pair's_order": {"agree": 18, "disagree": 0, "too_close_to_tell": 3}}, "RPBE against r²SCAN": {"on_each_member's_sign": {"agree": 7, "disagree": 0}, "on_each_pair's_order": {"agree": 19, "disagree": 0, "too_close_to_tell": 2}, "mean_difference": -0.136, "mean_absolute_difference_as_percent_of_the_mean_size": 0.1, "mean_absolute_difference_in_changes_between_members_as_percent_of_their_mean_size": 5.1}, "PBEsol against r²SCAN": {"on_each_member's_sign": {"agree": 7, "disagree": 0}, "on_each_pair's_order": {"agree": 19, "disagree": 0, "too_close_to_tell": 2}, "mean_difference": -0.229, "mean_absolute_difference_as_percent_of_the_mean_size": 0.1, "mean_absolute_difference_in_changes_between_members_as_percent_of_their_mean_size": 10.9}}}, {"quantity": "shift from free ZrCp(NMe2)3's Zr bonded to 3 N and 5 C, in eV", "methods_and_checks": ["Plane-wave PAW DFT in VASP 6.6.1, as the difference of total energies with and without a core hole, corrected on a surface for the hole's periodic images. Each functional takes the same structure, which r²SCAN+rVV10 in our DFT code relaxed, mostly from a learned potential's proposal. Each element's binding energies are tied to one measured line, so the functionals' agreement on their size shows little, and it's their changes between members that test them. The runs have a frozen core, and on our test molecules r²SCAN's 2p shifts of Al, Si, P and S were on average 6 to 7% larger than all-electron PySCF's, by up to 0.6 eV, and some metals' were off by as large a share or more. A small shift whose initial- and final-state parts nearly cancel can be off by a larger one. A member with unlike atoms of an element gives the sort that its note names. Unless the quantity names an element, that atom can be of another element from one member to the next, as the one that binds comes first. Outside metals each face has its own zero, its vacuum level, so a change of binding energy between faces includes that of their potentials, and spectra wouldn't show it as it stands. Members can differ in their site and coverage, and their own records have the known errors."], "members": [{"member": "bare Cu(111)", "note": "3d5/2 of Zr in ZrCp(NMe2)3, bonded to 3 N and 5 C; counted from free ZrCp(NMe2)3's Zr bonded to 3 N and 5 C; its sort is unchecked against measurements", "r²SCAN": 0.27, "RPBE": 0.08, "PBEsol": 0.33}, {"member": "bare Ru(0001)", "note": "3d5/2 of Zr in ZrCp(NMe2)3, bonded to H, 3 N and C, and to 2 Ru of the surface; counted from free ZrCp(NMe2)3's Zr bonded to 3 N and 5 C; its own record has a doubt; its sort is unchecked against measurements", "r²SCAN": -0.47, "RPBE": -0.56, "PBEsol": -0.28}, {"member": "Ru(0001), with a quarter layer of O in hcp hollows (2×2)", "note": "3d5/2 of Zr in ZrCp(NMe2)3, bonded to 3 N and 5 C, and to O of the surface; counted from free ZrCp(NMe2)3's Zr bonded to 3 N and 5 C; its sort is unchecked against measurements", "r²SCAN": 0.38, "RPBE": 0.23, "PBEsol": 0.44}, {"member": "bare Mo(110)", "note": "3d5/2 of Zr in ZrCp(NMe2)3, bonded to 3 N and 5 C; counted from free ZrCp(NMe2)3's Zr bonded to 3 N and 5 C; its sort is unchecked against measurements", "r²SCAN": -0.5, "RPBE": -0.59}, {"member": "Mo(110), with half a layer of O in threefold hollows (2×1)", "note": "3d5/2 of Zr in ZrCp(NMe2)3, bonded to 3 N and 5 C, and to 2 O of the surface; counted from free ZrCp(NMe2)3's Zr bonded to 3 N and 5 C; its sort is unchecked against measurements", "r²SCAN": 0.64, "RPBE": 0.49, "PBEsol": 0.72}, {"member": "bare W(110)", "note": "3d5/2 of Zr in ZrCp(NMe2)3, bonded to 3 N, H and 2 C, and to W of the surface; counted from free ZrCp(NMe2)3's Zr bonded to 3 N and 5 C; its own record has a doubt; its sort is unchecked against measurements", "r²SCAN": -0.5, "RPBE": -0.65, "PBEsol": -0.43}, {"member": "bare TiN(100)", "note": "3d5/2 of Zr in ZrCp(NMe2)3, bonded to 3 N and 5 C, and to N of the surface; counted from free ZrCp(NMe2)3's Zr bonded to 3 N and 5 C; its sort is unchecked against measurements", "r²SCAN": -1.9, "RPBE": -1.91, "PBEsol": -1.62}, {"member": "β-Si₃N₄(0001) with 6.0 NH₂ and 6.0 NH per nm²", "note": "3d5/2 of Zr in ZrCp(NMe2)3 (which has no bond to the surface), bonded to 3 N and 5 C; counted from free ZrCp(NMe2)3's Zr bonded to 3 N and 5 C; its sort is unchecked against measurements", "r²SCAN": -0.56, "HSE06": -0.53, "PBEsol": -0.59}, {"member": "hydroxylated α-Al₂O₃(0001), with 15.3 bridging OH per nm²", "note": "3d5/2 of Zr in ZrCp(NMe2)3 (which has no bond to the surface), bonded to 3 N and 5 C; counted from free ZrCp(NMe2)3's Zr bonded to 3 N and 5 C; its sort is unchecked against measurements", "r²SCAN": -0.86, "HSE06": -0.87, "PBEsol": -0.87}, {"member": "hydroxylated monoclinic HfO₂(-111), with 2.3 terminal OH and 2.3 bridging OH per nm²", "note": "3d5/2 of Zr in ZrCp(NMe2)3, bonded to 3 N and 5 C; counted from free ZrCp(NMe2)3's Zr bonded to 3 N and 5 C; its sort is unchecked against measurements", "r²SCAN": 0.72, "HSE06": 0.73, "PBEsol": 0.69}, {"member": "amorphous SiO₂ with 4.1 OH per nm²", "note": "3d5/2 of Zr in ZrCp(NMe2)3 (which has no bond to the surface), bonded to 3 N and 5 C; counted from free ZrCp(NMe2)3's Zr bonded to 3 N and 5 C; its sort is unchecked against measurements", "r²SCAN": 0.87, "HSE06": 0.87, "PBEsol": 0.83}, {"member": "α-cristobalite SiO₂(101) with 4.9 single silanols per nm²", "note": "3d5/2 of Zr in ZrCp(NMe2)3 (which has no bond to the surface), bonded to 3 N and 5 C; counted from free ZrCp(NMe2)3's Zr bonded to 3 N and 5 C; its sort is unchecked against measurements", "r²SCAN": 0.74, "HSE06": 0.72, "PBEsol": 0.71}, {"member": "amorphous SiO₂ with 4.1 Si–CH₃ per nm²", "note": "3d5/2 of Zr in ZrCp(NMe2)3 (which has no bond to the surface), bonded to 3 N and 5 C; counted from free ZrCp(NMe2)3's Zr bonded to 3 N and 5 C; its sort is unchecked against measurements", "r²SCAN": -0.68, "HSE06": -0.66, "PBEsol": -0.73}, {"member": "α-cristobalite SiO₂(101) with 2.4 OSiMe₃ and 2.4 OH per nm²", "note": "3d5/2 of Zr in ZrCp(NMe2)3 (which has no bond to the surface), bonded to 3 N and 5 C; counted from free ZrCp(NMe2)3's Zr bonded to 3 N and 5 C; its sort is unchecked against measurements", "r²SCAN": -0.72, "HSE06": -0.73, "PBEsol": -0.76}]}, {"quantity": "N 1s binding energy from the Fermi level, in eV", "methods_and_checks": ["Plane-wave PAW DFT in VASP 6.6.1, as the difference of total energies with and without a core hole, corrected on a surface for the hole's periodic images. Each functional takes the same structure, which r²SCAN+rVV10 in our DFT code relaxed, mostly from a learned potential's proposal. Each element's binding energies are tied to one measured line, so the functionals' agreement on their size shows little, and it's their changes between members that test them. The runs have a frozen core, and on our test molecules r²SCAN's 2p shifts of Al, Si, P and S were on average 6 to 7% larger than all-electron PySCF's, by up to 0.6 eV, and some metals' were off by as large a share or more. A small shift whose initial- and final-state parts nearly cancel can be off by a larger one. A member with unlike atoms of an element gives the sort that its note names. Unless the quantity names an element, that atom can be of another element from one member to the next, as the one that binds comes first. Outside metals each face has its own zero, its vacuum level, so a change of binding energy between faces includes that of their potentials, and spectra wouldn't show it as it stands. Members can differ in their site and coverage, and their own records have the known errors."], "members": [{"member": "bare Cu(111)", "note": "1s of N in ZrCp(NMe2)3, bonded to 2 C and Zr, and to Cu of the surface; its sort is unchecked against measurements", "r²SCAN": 398.44, "RPBE": 398.47, "PBEsol": 398.58}, {"member": "bare Ru(0001)", "note": "1s of N in ZrCp(NMe2)3, bonded to 2 C and Zr, and to Ru of the surface; its own record has a doubt; its sort is unchecked against measurements", "r²SCAN": 398.61, "RPBE": 398.62, "PBEsol": 398.76}, {"member": "Ru(0001), with a quarter layer of O in hcp hollows (2×2)", "note": "1s of N in ZrCp(NMe2)3, bonded to 2 C and Zr, and to Ru of the surface; its sort is unchecked against measurements", "r²SCAN": 397.95, "RPBE": 398.0, "PBEsol": 398.17}, {"member": "bare Mo(110)", "note": "1s of N in ZrCp(NMe2)3, bonded to 2 C and Zr, and to Mo of the surface; its sort is unchecked against measurements", "r²SCAN": 398.82, "RPBE": 398.82, "PBEsol": 398.95}, {"member": "Mo(110), with half a layer of O in threefold hollows (2×1)", "note": "1s of N in ZrCp(NMe2)3, bonded to 2 C and Zr, and to Mo of the surface; its sort is unchecked against measurements", "r²SCAN": 397.89, "RPBE": 397.94, "PBEsol": 398.11}, {"member": "bare W(110)", "note": "1s of N in ZrCp(NMe2)3, bonded to 2 C and Zr, and to W of the surface; its own record has a doubt; its sort is unchecked against measurements", "r²SCAN": 398.68, "RPBE": 398.7, "PBEsol": 398.85}, {"member": "bare TiN(100)", "note": "1s of N in ZrCp(NMe2)3, bonded to 2 C and Zr, and to Ti of the surface; the mean of 2 at 399.02 and 1 at 399.31 in r²SCAN; its own record has a doubt; its sort is unchecked against measurements. With a hole in every cell the work function is under 2 eV, so the species probably draws too many electrons.", "r²SCAN": 399.12, "RPBE": 399.05, "PBEsol": 399.16}], "agreement": {"margin": 0.1, "all methods": {"on_each_member's_sign": {"agree": 7, "disagree": 0}, "on_each_pair's_order": {"agree": 18, "disagree": 0, "too_close_to_tell": 3}}, "RPBE against r²SCAN": {"on_each_member's_sign": {"agree": 7, "disagree": 0}, "on_each_pair's_order": {"agree": 19, "disagree": 0, "too_close_to_tell": 2}, "mean_difference": 0.0129, "mean_absolute_difference_as_percent_of_the_mean_size": 0.0, "mean_absolute_difference_in_changes_between_members_as_percent_of_their_mean_size": 8.5}, "PBEsol against r²SCAN": {"on_each_member's_sign": {"agree": 7, "disagree": 0}, "on_each_pair's_order": {"agree": 18, "disagree": 0, "too_close_to_tell": 3}, "mean_difference": 0.153, "mean_absolute_difference_as_percent_of_the_mean_size": 0.0, "mean_absolute_difference_in_changes_between_members_as_percent_of_their_mean_size": 13.2}}}, {"quantity": "shift from free ZrCp(NMe2)3's N bonded to 2 C and Zr, in eV", "methods_and_checks": ["Plane-wave PAW DFT in VASP 6.6.1, as the difference of total energies with and without a core hole, corrected on a surface for the hole's periodic images. Each functional takes the same structure, which r²SCAN+rVV10 in our DFT code relaxed, mostly from a learned potential's proposal. Each element's binding energies are tied to one measured line, so the functionals' agreement on their size shows little, and it's their changes between members that test them. The runs have a frozen core, and on our test molecules r²SCAN's 2p shifts of Al, Si, P and S were on average 6 to 7% larger than all-electron PySCF's, by up to 0.6 eV, and some metals' were off by as large a share or more. A small shift whose initial- and final-state parts nearly cancel can be off by a larger one. A member with unlike atoms of an element gives the sort that its note names. Unless the quantity names an element, that atom can be of another element from one member to the next, as the one that binds comes first. Outside metals each face has its own zero, its vacuum level, so a change of binding energy between faces includes that of their potentials, and spectra wouldn't show it as it stands. Members can differ in their site and coverage, and their own records have the known errors."], "members": [{"member": "bare Cu(111)", "note": "1s of N in ZrCp(NMe2)3, bonded to 2 C and Zr, and to Cu of the surface; counted from free ZrCp(NMe2)3's N bonded to 2 C and Zr (the mean of 3 such atoms, at 402.79 eV in r²SCAN, which lie from 402.59 to 402.92); its sort is unchecked against measurements", "r²SCAN": 0.5, "RPBE": 0.34, "PBEsol": 0.51}, {"member": "bare Ru(0001)", "note": "1s of N in ZrCp(NMe2)3, bonded to 2 C and Zr, and to Ru of the surface; counted from free ZrCp(NMe2)3's N bonded to 2 C and Zr (the mean of 3 such atoms, at 402.79 eV in r²SCAN, which lie from 402.59 to 402.92); its own record has a doubt; its sort is unchecked against measurements", "r²SCAN": 0.87, "RPBE": 0.75, "PBEsol": 0.94}, {"member": "Ru(0001), with a quarter layer of O in hcp hollows (2×2)", "note": "1s of N in ZrCp(NMe2)3, bonded to 2 C and Zr, and to Ru of the surface; counted from free ZrCp(NMe2)3's N bonded to 2 C and Zr (the mean of 3 such atoms, at 402.79 eV in r²SCAN, which lie from 402.59 to 402.92); its sort is unchecked against measurements", "r²SCAN": 0.37, "RPBE": 0.28, "PBEsol": 0.48}, {"member": "bare Mo(110)", "note": "1s of N in ZrCp(NMe2)3, bonded to 2 C and Zr, and to Mo of the surface; counted from free ZrCp(NMe2)3's N bonded to 2 C and Zr (the mean of 3 such atoms, at 402.79 eV in r²SCAN, which lie from 402.59 to 402.92); its sort is unchecked against measurements", "r²SCAN": 0.66, "RPBE": 0.52, "PBEsol": 0.7}, {"member": "Mo(110), with half a layer of O in threefold hollows (2×1)", "note": "1s of N in ZrCp(NMe2)3, bonded to 2 C and Zr, and to Mo of the surface; counted from free ZrCp(NMe2)3's N bonded to 2 C and Zr (the mean of 3 such atoms, at 402.79 eV in r²SCAN, which lie from 402.59 to 402.92); its sort is unchecked against measurements", "r²SCAN": 0.19, "RPBE": 0.1, "PBEsol": 0.27}, {"member": "bare W(110)", "note": "1s of N in ZrCp(NMe2)3, bonded to 2 C and Zr, and to W of the surface; counted from free ZrCp(NMe2)3's N bonded to 2 C and Zr (the mean of 3 such atoms, at 402.79 eV in r²SCAN, which lie from 402.59 to 402.92); its own record has a doubt; its sort is unchecked against measurements", "r²SCAN": 0.81, "RPBE": 0.65, "PBEsol": 0.78}, {"member": "bare TiN(100)", "note": "1s of N in ZrCp(NMe2)3, bonded to 2 C and Zr, and to Ti of the surface; the mean of 2 at -1.06 and 1 at -0.77 in r²SCAN; counted from free ZrCp(NMe2)3's N bonded to 2 C and Zr (the mean of 3 such atoms, at 402.79 eV in r²SCAN, which lie from 402.59 to 402.92); its own record has a doubt; its sort is unchecked against measurements. With a hole in every cell the work function is under 2 eV, so the species probably draws too many electrons.", "r²SCAN": -0.97, "RPBE": -1.06, "PBEsol": -0.93}, {"member": "β-Si₃N₄(0001) with 6.0 NH₂ and 6.0 NH per nm²", "note": "1s of N in ZrCp(NMe2)3 (which has no bond to the surface), bonded to 2 C and Zr; counted from free ZrCp(NMe2)3's N bonded to 2 C and Zr (the mean of 3 such atoms, at 402.79 eV in r²SCAN, which lie from 402.59 to 402.92); its sort is unchecked against measurements", "r²SCAN": -0.55, "HSE06": -0.54, "PBEsol": -0.59}, {"member": "hydroxylated α-Al₂O₃(0001), with 15.3 bridging OH per nm²", "note": "1s of N in ZrCp(NMe2)3 (which has no bond to the surface), bonded to 2 C and Zr; counted from free ZrCp(NMe2)3's N bonded to 2 C and Zr (the mean of 3 such atoms, at 402.79 eV in r²SCAN, which lie from 402.59 to 402.92); its sort is unchecked against measurements", "r²SCAN": -0.96, "HSE06": -0.98, "PBEsol": -0.98}, {"member": "hydroxylated monoclinic HfO₂(-111), with 2.3 terminal OH and 2.3 bridging OH per nm²", "note": "1s of N in ZrCp(NMe2)3, bonded to 2 C and Zr, and to Hf of the surface; counted from free ZrCp(NMe2)3's N bonded to 2 C and Zr (the mean of 3 such atoms, at 402.79 eV in r²SCAN, which lie from 402.59 to 402.92); its sort is unchecked against measurements", "HSE06": 0.39, "PBEsol": 0.23}, {"member": "amorphous SiO₂ with 4.1 OH per nm²", "note": "1s of N in ZrCp(NMe2)3 (which has no bond to the surface), bonded to 2 C and Zr; counted from free ZrCp(NMe2)3's N bonded to 2 C and Zr (the mean of 3 such atoms, at 402.79 eV in r²SCAN, which lie from 402.59 to 402.92); its sort is unchecked against measurements", "r²SCAN": 0.66, "HSE06": 0.65, "PBEsol": 0.61}, {"member": "α-cristobalite SiO₂(101) with 4.9 single silanols per nm²", "note": "1s of N in ZrCp(NMe2)3 (which has no bond to the surface), bonded to 2 C and Zr; counted from free ZrCp(NMe2)3's N bonded to 2 C and Zr (the mean of 3 such atoms, at 402.79 eV in r²SCAN, which lie from 402.59 to 402.92); its sort is unchecked against measurements", "r²SCAN": 0.6, "HSE06": 0.57, "PBEsol": 0.58}, {"member": "amorphous SiO₂ with 4.1 Si–CH₃ per nm²", "note": "1s of N in ZrCp(NMe2)3 (which has no bond to the surface), bonded to 2 C and Zr; counted from free ZrCp(NMe2)3's N bonded to 2 C and Zr (the mean of 3 such atoms, at 402.79 eV in r²SCAN, which lie from 402.59 to 402.92); its sort is unchecked against measurements", "r²SCAN": -0.74, "HSE06": -0.73, "PBEsol": -0.79}, {"member": "α-cristobalite SiO₂(101) with 2.4 OSiMe₃ and 2.4 OH per nm²", "note": "1s of N in ZrCp(NMe2)3 (which has no bond to the surface), bonded to 2 C and Zr; counted from free ZrCp(NMe2)3's N bonded to 2 C and Zr (the mean of 3 such atoms, at 402.79 eV in r²SCAN, which lie from 402.59 to 402.92); its sort is unchecked against measurements", "r²SCAN": -0.74, "HSE06": -0.74, "PBEsol": -0.78}]}, {"quantity": "C 1s binding energy from the Fermi level, in eV", "methods_and_checks": ["Plane-wave PAW DFT in VASP 6.6.1, as the difference of total energies with and without a core hole, corrected on a surface for the hole's periodic images. Each functional takes the same structure, which r²SCAN+rVV10 in our DFT code relaxed, mostly from a learned potential's proposal. Each element's binding energies are tied to one measured line, so the functionals' agreement on their size shows little, and it's their changes between members that test them. The runs have a frozen core, and on our test molecules r²SCAN's 2p shifts of Al, Si, P and S were on average 6 to 7% larger than all-electron PySCF's, by up to 0.6 eV, and some metals' were off by as large a share or more. A small shift whose initial- and final-state parts nearly cancel can be off by a larger one. A member with unlike atoms of an element gives the sort that its note names. Unless the quantity names an element, that atom can be of another element from one member to the next, as the one that binds comes first. Outside metals each face has its own zero, its vacuum level, so a change of binding energy between faces includes that of their potentials, and spectra wouldn't show it as it stands. Members can differ in their site and coverage, and their own records have the known errors."], "members": [{"member": "bare Cu(111)", "note": "1s of C in ZrCp(NMe2)3, bonded to 3 H and N; its sort is unchecked against measurements", "r²SCAN": 285.53, "RPBE": 285.49, "PBEsol": 285.42}, {"member": "bare Ru(0001)", "note": "1s of C in ZrCp(NMe2)3, bonded to H and 2 C, and to 2 Ru of the surface; its own record has a doubt; its sort is unchecked against measurements", "r²SCAN": 284.36, "RPBE": 284.37, "PBEsol": 284.49}, {"member": "Ru(0001), with a quarter layer of O in hcp hollows (2×2)", "note": "1s of C in ZrCp(NMe2)3, bonded to 3 H and N; the mean of 4 at 285.25 and 2 at 285.04 in r²SCAN; its sort is unchecked against measurements", "r²SCAN": 285.18, "RPBE": 285.18, "PBEsol": 285.14}, {"member": "bare Mo(110)", "note": "1s of C in ZrCp(NMe2)3, bonded to 3 H and N; its sort is unchecked against measurements", "r²SCAN": 285.67, "RPBE": 285.58, "PBEsol": 285.54}, {"member": "Mo(110), with half a layer of O in threefold hollows (2×1)", "note": "1s of C in ZrCp(NMe2)3, bonded to 3 H and N; its sort is unchecked against measurements", "r²SCAN": 285.23, "RPBE": 285.22, "PBEsol": 285.18}, {"member": "bare W(110)", "note": "1s of C in ZrCp(NMe2)3, bonded to H and 2 C, and to 3 W of the surface; its own record has a doubt; its sort is unchecked against measurements", "r²SCAN": 284.67, "RPBE": 284.71, "PBEsol": 284.84}, {"member": "bare TiN(100)", "note": "1s of C in ZrCp(NMe2)3, bonded to 3 H and N; its sort is unchecked against measurements", "r²SCAN": 286.31, "RPBE": 286.19, "PBEsol": 286.1}]}, {"quantity": "shift from free ZrCp(NMe2)3's C bonded to 3 H and N, in eV", "methods_and_checks": ["Plane-wave PAW DFT in VASP 6.6.1, as the difference of total energies with and without a core hole, corrected on a surface for the hole's periodic images. Each functional takes the same structure, which r²SCAN+rVV10 in our DFT code relaxed, mostly from a learned potential's proposal. Each element's binding energies are tied to one measured line, so the functionals' agreement on their size shows little, and it's their changes between members that test them. The runs have a frozen core, and on our test molecules r²SCAN's 2p shifts of Al, Si, P and S were on average 6 to 7% larger than all-electron PySCF's, by up to 0.6 eV, and some metals' were off by as large a share or more. A small shift whose initial- and final-state parts nearly cancel can be off by a larger one. A member with unlike atoms of an element gives the sort that its note names. Unless the quantity names an element, that atom can be of another element from one member to the next, as the one that binds comes first. Outside metals each face has its own zero, its vacuum level, so a change of binding energy between faces includes that of their potentials, and spectra wouldn't show it as it stands. Members can differ in their site and coverage, and their own records have the known errors."], "members": [{"member": "bare Cu(111)", "note": "1s of C in ZrCp(NMe2)3, bonded to 3 H and N; counted from free ZrCp(NMe2)3's C bonded to 3 H and N; its sort is unchecked against measurements", "r²SCAN": -0.43, "RPBE": -0.63, "PBEsol": -0.46}, {"member": "bare Ru(0001)", "note": "1s of C in ZrCp(NMe2)3, bonded to 3 H and N; counted from free ZrCp(NMe2)3's C bonded to 3 H and N; its own record has a doubt; its sort is unchecked against measurements", "r²SCAN": -0.05, "RPBE": -0.22, "PBEsol": -0.05}, {"member": "Ru(0001), with a quarter layer of O in hcp hollows (2×2)", "note": "1s of C in ZrCp(NMe2)3, bonded to 3 H and N; the mean of 4 at -0.35 and 2 at -0.56 in r²SCAN; counted from free ZrCp(NMe2)3's C bonded to 3 H and N; its sort is unchecked against measurements", "r²SCAN": -0.42, "RPBE": -0.53, "PBEsol": -0.36}, {"member": "bare Mo(110)", "note": "1s of C in ZrCp(NMe2)3, bonded to 3 H and N; counted from free ZrCp(NMe2)3's C bonded to 3 H and N; its sort is unchecked against measurements", "r²SCAN": -0.5, "RPBE": -0.71, "PBEsol": -0.52}, {"member": "Mo(110), with half a layer of O in threefold hollows (2×1)", "note": "1s of C in ZrCp(NMe2)3, bonded to 3 H and N; counted from free ZrCp(NMe2)3's C bonded to 3 H and N; its sort is unchecked against measurements", "r²SCAN": -0.49, "RPBE": -0.61, "PBEsol": -0.46}, {"member": "bare W(110)", "note": "1s of C in ZrCp(NMe2)3, bonded to 3 H and N; counted from free ZrCp(NMe2)3's C bonded to 3 H and N; its own record has a doubt; its sort is unchecked against measurements", "r²SCAN": -0.32, "RPBE": -0.53, "PBEsol": -0.4}, {"member": "bare TiN(100)", "note": "1s of C in ZrCp(NMe2)3, bonded to 3 H and N; counted from free ZrCp(NMe2)3's C bonded to 3 H and N; its sort is unchecked against measurements", "r²SCAN": -1.8, "RPBE": -1.91, "PBEsol": -1.79}, {"member": "β-Si₃N₄(0001) with 6.0 NH₂ and 6.0 NH per nm²", "note": "1s of C in ZrCp(NMe2)3 (which has no bond to the surface), bonded to 3 H and N; counted from free ZrCp(NMe2)3's C bonded to 3 H and N; its sort is unchecked against measurements", "r²SCAN": -1.01, "HSE06": -0.98, "PBEsol": -1.06}, {"member": "hydroxylated α-Al₂O₃(0001), with 15.3 bridging OH per nm²", "note": "1s of C in ZrCp(NMe2)3 (which has no bond to the surface), bonded to 3 H and N; counted from free ZrCp(NMe2)3's C bonded to 3 H and N; its sort is unchecked against measurements", "r²SCAN": -1.22, "HSE06": -1.23, "PBEsol": -1.25}, {"member": "hydroxylated monoclinic HfO₂(-111), with 2.3 terminal OH and 2.3 bridging OH per nm²", "note": "1s of C in ZrCp(NMe2)3, bonded to 3 H and N; counted from free ZrCp(NMe2)3's C bonded to 3 H and N; its sort is unchecked against measurements", "r²SCAN": 0.06, "HSE06": 0.09, "PBEsol": 0.02}, {"member": "amorphous SiO₂ with 4.1 OH per nm²", "note": "1s of C in ZrCp(NMe2)3 (which has no bond to the surface), bonded to 3 H and N; counted from free ZrCp(NMe2)3's C bonded to 3 H and N; its sort is unchecked against measurements", "r²SCAN": 0.52, "HSE06": 0.54, "PBEsol": 0.47}, {"member": "α-cristobalite SiO₂(101) with 4.9 single silanols per nm²", "note": "1s of C in ZrCp(NMe2)3 (which has no bond to the surface), bonded to 3 H and N; counted from free ZrCp(NMe2)3's C bonded to 3 H and N; its sort is unchecked against measurements", "r²SCAN": 0.29, "HSE06": 0.29, "PBEsol": 0.25}, {"member": "amorphous SiO₂ with 4.1 Si–CH₃ per nm²", "note": "1s of C in ZrCp(NMe2)3 (which has no bond to the surface), bonded to 3 H and N; counted from free ZrCp(NMe2)3's C bonded to 3 H and N; its sort is unchecked against measurements", "r²SCAN": -0.9, "HSE06": -0.88, "PBEsol": -0.95}, {"member": "α-cristobalite SiO₂(101) with 2.4 OSiMe₃ and 2.4 OH per nm²", "note": "1s of C in ZrCp(NMe2)3 (which has no bond to the surface), bonded to 3 H and N; counted from free ZrCp(NMe2)3's C bonded to 3 H and N; its sort is unchecked against measurements", "r²SCAN": -0.84, "HSE06": -0.82, "PBEsol": -0.87}], "agreement": {"margin": 0.1, "all methods": {"on_each_member's_sign": {"agree": 12, "disagree": 0, "too_close_to_tell": 2}, "on_each_pair's_order": {"agree": 79, "disagree": 0, "too_close_to_tell": 12}}, "PBEsol against r²SCAN": {"on_each_member's_sign": {"agree": 12, "disagree": 0, "too_close_to_tell": 2}, "on_each_pair's_order": {"agree": 80, "disagree": 0, "too_close_to_tell": 11}, "mean_difference": -0.0229, "mean_absolute_difference_as_percent_of_the_mean_size": 5.9, "mean_absolute_difference_in_changes_between_members_as_percent_of_their_mean_size": 5.7}, "RPBE against r²SCAN": {"on_each_member's_sign": {"agree": 6, "disagree": 0, "too_close_to_tell": 1}, "on_each_pair's_order": {"agree": 12, "disagree": 0, "too_close_to_tell": 9}, "mean_difference": -0.161, "mean_absolute_difference_as_percent_of_the_mean_size": 28.2, "mean_absolute_difference_in_changes_between_members_as_percent_of_their_mean_size": 10.2}, "HSE06 against r²SCAN": {"on_each_member's_sign": {"agree": 6, "disagree": 0, "too_close_to_tell": 1}, "on_each_pair's_order": {"agree": 19, "disagree": 0, "too_close_to_tell": 2}, "mean_difference": 0.0157, "mean_absolute_difference_as_percent_of_the_mean_size": 2.7, "mean_absolute_difference_in_changes_between_members_as_percent_of_their_mean_size": 2.1}}}, {"quantity": "shift from free ZrCp(NMe2)3's C bonded to H, 2 C and Zr, in eV", "methods_and_checks": ["Plane-wave PAW DFT in VASP 6.6.1, as the difference of total energies with and without a core hole, corrected on a surface for the hole's periodic images. Each functional takes the same structure, which r²SCAN+rVV10 in our DFT code relaxed, mostly from a learned potential's proposal. Each element's binding energies are tied to one measured line, so the functionals' agreement on their size shows little, and it's their changes between members that test them. The runs have a frozen core, and on our test molecules r²SCAN's 2p shifts of Al, Si, P and S were on average 6 to 7% larger than all-electron PySCF's, by up to 0.6 eV, and some metals' were off by as large a share or more. A small shift whose initial- and final-state parts nearly cancel can be off by a larger one. A member with unlike atoms of an element gives the sort that its note names. Unless the quantity names an element, that atom can be of another element from one member to the next, as the one that binds comes first. Outside metals each face has its own zero, its vacuum level, so a change of binding energy between faces includes that of their potentials, and spectra wouldn't show it as it stands. Members can differ in their site and coverage, and their own records have the known errors."], "members": [{"member": "bare Cu(111)", "note": "1s of C in ZrCp(NMe2)3, bonded to H, 2 C and Zr; counted from free ZrCp(NMe2)3's C bonded to H, 2 C and Zr; its own record has a doubt; its sort is unchecked against measurements", "r²SCAN": 0.29, "RPBE": 0.08, "PBEsol": 0.27}, {"member": "bare Ru(0001)", "note": "1s of C in ZrCp(NMe2)3, bonded to H and 2 C, and to 2 Ru of the surface; counted from free ZrCp(NMe2)3's C bonded to H, 2 C and Zr; its own record has a doubt; its sort is unchecked against measurements", "r²SCAN": -0.41, "RPBE": -0.48, "PBEsol": -0.22}, {"member": "Ru(0001), with a quarter layer of O in hcp hollows (2×2)", "note": "1s of C in ZrCp(NMe2)3, bonded to H, 2 C and Zr; counted from free ZrCp(NMe2)3's C bonded to H, 2 C and Zr; its sort is unchecked against measurements", "r²SCAN": -0.01, "RPBE": -0.13, "PBEsol": 0.04}, {"member": "bare Mo(110)", "note": "1s of C in ZrCp(NMe2)3, bonded to H, 2 C and Zr; counted from free ZrCp(NMe2)3's C bonded to H, 2 C and Zr; its own record has a doubt; its sort is unchecked against measurements. With a hole in every cell the work function is under 2 eV, so the species probably draws too many electrons.", "r²SCAN": 0.01, "RPBE": -0.18, "PBEsol": 0.03}, {"member": "Mo(110), with half a layer of O in threefold hollows (2×1)", "note": "1s of C in ZrCp(NMe2)3, bonded to H, 2 C and Zr; counted from free ZrCp(NMe2)3's C bonded to H, 2 C and Zr; its own record has a doubt; its sort is unchecked against measurements", "r²SCAN": 0.16, "RPBE": 0.01, "PBEsol": 0.18}, {"member": "bare W(110)", "note": "1s of C in ZrCp(NMe2)3, bonded to H and 2 C, and to 3 W of the surface; counted from free ZrCp(NMe2)3's C bonded to H, 2 C and Zr; its own record has a doubt; its sort is unchecked against measurements", "r²SCAN": -0.23, "RPBE": -0.33, "PBEsol": -0.13}, {"member": "bare TiN(100)", "note": "1s of C in ZrCp(NMe2)3, bonded to H, 2 C and Zr; counted from free ZrCp(NMe2)3's C bonded to H, 2 C and Zr; its own record has a doubt; its sort is unchecked against measurements. With a hole in every cell the work function is under 2 eV, so the species probably draws too many electrons.", "r²SCAN": -1.7, "RPBE": -1.8, "PBEsol": -1.6}, {"member": "β-Si₃N₄(0001) with 6.0 NH₂ and 6.0 NH per nm²", "note": "1s of C in ZrCp(NMe2)3 (which has no bond to the surface), bonded to H, 2 C and Zr; counted from free ZrCp(NMe2)3's C bonded to H, 2 C and Zr; its sort is unchecked against measurements", "r²SCAN": -0.57, "HSE06": -0.55, "PBEsol": -0.61}, {"member": "hydroxylated α-Al₂O₃(0001), with 15.3 bridging OH per nm²", "note": "1s of C in ZrCp(NMe2)3 (which has no bond to the surface), bonded to H, 2 C and Zr; counted from free ZrCp(NMe2)3's C bonded to H, 2 C and Zr; its sort is unchecked against measurements", "r²SCAN": -0.97, "HSE06": -0.98, "PBEsol": -0.99}, {"member": "hydroxylated monoclinic HfO₂(-111), with 2.3 terminal OH and 2.3 bridging OH per nm²", "note": "1s of C in ZrCp(NMe2)3, bonded to H, 2 C and Zr; counted from free ZrCp(NMe2)3's C bonded to H, 2 C and Zr; its sort is unchecked against measurements", "r²SCAN": 0.16, "HSE06": 0.18, "PBEsol": 0.13}, {"member": "amorphous SiO₂ with 4.1 OH per nm²", "note": "1s of C in ZrCp(NMe2)3 (which has no bond to the surface), bonded to H, 2 C and Zr; counted from free ZrCp(NMe2)3's C bonded to H, 2 C and Zr; its sort is unchecked against measurements", "r²SCAN": 0.67, "HSE06": 0.69, "PBEsol": 0.64}, {"member": "α-cristobalite SiO₂(101) with 4.9 single silanols per nm²", "note": "1s of C in ZrCp(NMe2)3 (which has no bond to the surface), bonded to H, 2 C and Zr; counted from free ZrCp(NMe2)3's C bonded to H, 2 C and Zr; its sort is unchecked against measurements", "r²SCAN": 0.49, "HSE06": 0.47, "PBEsol": 0.45}, {"member": "amorphous SiO₂ with 4.1 Si–CH₃ per nm²", "note": "1s of C in ZrCp(NMe2)3 (which has no bond to the surface), bonded to H, 2 C and Zr; counted from free ZrCp(NMe2)3's C bonded to H, 2 C and Zr; its sort is unchecked against measurements", "r²SCAN": -0.83, "HSE06": -0.81, "PBEsol": -0.87}, {"member": "α-cristobalite SiO₂(101) with 2.4 OSiMe₃ and 2.4 OH per nm²", "note": "1s of C in ZrCp(NMe2)3 (which has no bond to the surface), bonded to H, 2 C and Zr; counted from free ZrCp(NMe2)3's C bonded to H, 2 C and Zr; its sort is unchecked against measurements", "r²SCAN": -0.72, "HSE06": -0.72, "PBEsol": -0.75}], "agreement": {"margin": 0.1, "all methods": {"on_each_member's_sign": {"agree": 10, "disagree": 0, "too_close_to_tell": 4}, "on_each_pair's_order": {"agree": 84, "disagree": 0, "too_close_to_tell": 7}}, "PBEsol against r²SCAN": {"on_each_member's_sign": {"agree": 12, "disagree": 0, "too_close_to_tell": 2}, "on_each_pair's_order": {"agree": 85, "disagree": 0, "too_close_to_tell": 6}, "mean_difference": 0.0164, "mean_absolute_difference_as_percent_of_the_mean_size": 10.1, "mean_absolute_difference_in_changes_between_members_as_percent_of_their_mean_size": 9.9}, "RPBE against r²SCAN": {"on_each_member's_sign": {"agree": 3, "disagree": 0, "too_close_to_tell": 4}, "on_each_pair's_order": {"agree": 19, "disagree": 0, "too_close_to_tell": 2}, "mean_difference": -0.134, "mean_absolute_difference_as_percent_of_the_mean_size": 33.5, "mean_absolute_difference_in_changes_between_members_as_percent_of_their_mean_size": 8.8}, "HSE06 against r²SCAN": {"on_each_member's_sign": {"agree": 7, "disagree": 0}, "on_each_pair's_order": {"agree": 20, "disagree": 0, "too_close_to_tell": 1}, "mean_difference": 0.00714, "mean_absolute_difference_as_percent_of_the_mean_size": 2.5, "mean_absolute_difference_in_changes_between_members_as_percent_of_their_mean_size": 2.4}}}, {"quantity": "shift from the substrate's own line, of a surface atom that the species has changed, in eV", "methods_and_checks": ["Plane-wave PAW DFT in VASP 6.6.1, as the difference of total energies with and without a core hole, corrected on a surface for the hole's periodic images. Each functional takes the same structure, which r²SCAN+rVV10 in our DFT code relaxed, mostly from a learned potential's proposal. Each element's binding energies are tied to one measured line, so the functionals' agreement on their size shows little, and it's their changes between members that test them. The runs have a frozen core, and on our test molecules r²SCAN's 2p shifts of Al, Si, P and S were on average 6 to 7% larger than all-electron PySCF's, by up to 0.6 eV, and some metals' were off by as large a share or more. A small shift whose initial- and final-state parts nearly cancel can be off by a larger one. A member with unlike atoms of an element gives the sort that its note names. Unless the quantity names an element, that atom can be of another element from one member to the next, as the one that binds comes first. Outside metals each face has its own zero, its vacuum level, so a change of binding energy between faces includes that of their potentials, and spectra wouldn't show it as it stands. Members can differ in their site and coverage, and their own records have the known errors."], "members": [{"member": "bare Cu(111)", "note": "2p3/2 of surface Cu bonded to 9 Cu, and to N of the species; its sort is unchecked against measurements", "r²SCAN": -0.22, "RPBE": -0.23, "PBEsol": -0.23}, {"member": "bare Ru(0001)", "note": "3d5/2 of surface Ru bonded to 9 Ru, and to 2 C of the species; its own record has a doubt; its sort is unchecked against measurements", "RPBE": -0.27, "PBEsol": -0.27}, {"member": "Ru(0001), with a quarter layer of O in hcp hollows (2×2)", "note": "3d5/2 of surface Ru bonded to O and 9 Ru, and to N of the species; its sort is unchecked against measurements", "r²SCAN": 0.15, "RPBE": 0.13, "PBEsol": 0.15}, {"member": "bare Mo(110)", "note": "3d5/2 of surface Mo bonded to 10 Mo, and to N of the species; its sort is unchecked against measurements", "r²SCAN": -0.05, "RPBE": -0.06, "PBEsol": -0.06}, {"member": "Mo(110), with half a layer of O in threefold hollows (2×1)", "note": "3d5/2 of surface Mo bonded to O and 10 Mo, and to N of the species; its sort is unchecked against measurements", "r²SCAN": 0.11, "RPBE": 0.09, "PBEsol": 0.1}, {"member": "bare W(110)", "note": "4f7/2 of surface W bonded to 10 W, and to 3 C of the species; its own record has a doubt; its sort is unchecked against measurements", "r²SCAN": -0.32}, {"member": "bare TiN(100)", "note": "2p3/2 of surface Ti bonded to 5 N, and to N of the species; its sort is unchecked against measurements", "r²SCAN": 0.2, "RPBE": 0.16, "PBEsol": 0.15}, {"member": "hydroxylated monoclinic HfO₂(-111), with 2.3 terminal OH and 2.3 bridging OH per nm²", "note": "4f7/2 of surface Hf bonded to 6 O, and to N of the species; its sort is unchecked against measurements", "r²SCAN": 0.09, "HSE06": 0.12, "PBEsol": 0.07}]}, {"quantity": "Zr 3d5/2 binding energy from the clean face's vacuum level, in eV", "methods_and_checks": ["Plane-wave PAW DFT in VASP 6.6.1, as the difference of total energies with and without a core hole, corrected on a surface for the hole's periodic images. Each functional takes the same structure, which r²SCAN+rVV10 in our DFT code relaxed, mostly from a learned potential's proposal. Each element's binding energies are tied to one measured line, so the functionals' agreement on their size shows little, and it's their changes between members that test them. The runs have a frozen core, and on our test molecules r²SCAN's 2p shifts of Al, Si, P and S were on average 6 to 7% larger than all-electron PySCF's, by up to 0.6 eV, and some metals' were off by as large a share or more. A small shift whose initial- and final-state parts nearly cancel can be off by a larger one. A member with unlike atoms of an element gives the sort that its note names. Unless the quantity names an element, that atom can be of another element from one member to the next, as the one that binds comes first. Outside metals each face has its own zero, its vacuum level, so a change of binding energy between faces includes that of their potentials, and spectra wouldn't show it as it stands. Members can differ in their site and coverage, and their own records have the known errors."], "members": [{"member": "β-Si₃N₄(0001) with 6.0 NH₂ and 6.0 NH per nm²", "note": "3d5/2 of Zr in ZrCp(NMe2)3 (which has no bond to the surface), bonded to 3 N and 5 C; its sort is unchecked against measurements", "r²SCAN": 184.9, "HSE06": 184.86, "PBEsol": 184.6}, {"member": "hydroxylated α-Al₂O₃(0001), with 15.3 bridging OH per nm²", "note": "3d5/2 of Zr in ZrCp(NMe2)3 (which has no bond to the surface), bonded to 3 N and 5 C; its sort is unchecked against measurements", "r²SCAN": 184.6, "HSE06": 184.53, "PBEsol": 184.32}, {"member": "hydroxylated monoclinic HfO₂(-111), with 2.3 terminal OH and 2.3 bridging OH per nm²", "note": "3d5/2 of Zr in ZrCp(NMe2)3, bonded to 3 N and 5 C; its sort is unchecked against measurements", "r²SCAN": 186.18, "HSE06": 186.13, "PBEsol": 185.88}, {"member": "amorphous SiO₂ with 4.1 OH per nm²", "note": "3d5/2 of Zr in ZrCp(NMe2)3 (which has no bond to the surface), bonded to 3 N and 5 C; its sort is unchecked against measurements", "r²SCAN": 186.33, "HSE06": 186.27, "PBEsol": 186.02}, {"member": "α-cristobalite SiO₂(101) with 4.9 single silanols per nm²", "note": "3d5/2 of Zr in ZrCp(NMe2)3 (which has no bond to the surface), bonded to 3 N and 5 C; its sort is unchecked against measurements", "r²SCAN": 186.2, "HSE06": 186.12, "PBEsol": 185.9}, {"member": "amorphous SiO₂ with 4.1 Si–CH₃ per nm²", "note": "3d5/2 of Zr in ZrCp(NMe2)3 (which has no bond to the surface), bonded to 3 N and 5 C; its sort is unchecked against measurements", "r²SCAN": 184.78, "HSE06": 184.74, "PBEsol": 184.46}, {"member": "α-cristobalite SiO₂(101) with 2.4 OSiMe₃ and 2.4 OH per nm²", "note": "3d5/2 of Zr in ZrCp(NMe2)3 (which has no bond to the surface), bonded to 3 N and 5 C; its sort is unchecked against measurements", "r²SCAN": 184.74, "HSE06": 184.67, "PBEsol": 184.43}], "agreement": {"margin": 0.1, "all methods": {"on_each_member's_sign": {"agree": 7, "disagree": 0}, "on_each_pair's_order": {"agree": 19, "disagree": 0, "too_close_to_tell": 2}}, "HSE06 against r²SCAN": {"on_each_member's_sign": {"agree": 7, "disagree": 0}, "on_each_pair's_order": {"agree": 19, "disagree": 0, "too_close_to_tell": 2}, "mean_difference": -0.0586, "mean_absolute_difference_as_percent_of_the_mean_size": 0.0, "mean_absolute_difference_in_changes_between_members_as_percent_of_their_mean_size": 2.1}, "PBEsol against r²SCAN": {"on_each_member's_sign": {"agree": 7, "disagree": 0}, "on_each_pair's_order": {"agree": 19, "disagree": 0, "too_close_to_tell": 2}, "mean_difference": -0.303, "mean_absolute_difference_as_percent_of_the_mean_size": 0.2, "mean_absolute_difference_in_changes_between_members_as_percent_of_their_mean_size": 1.6}}}, {"quantity": "N 1s binding energy from the clean face's vacuum level, in eV", "methods_and_checks": ["Plane-wave PAW DFT in VASP 6.6.1, as the difference of total energies with and without a core hole, corrected on a surface for the hole's periodic images. Each functional takes the same structure, which r²SCAN+rVV10 in our DFT code relaxed, mostly from a learned potential's proposal. Each element's binding energies are tied to one measured line, so the functionals' agreement on their size shows little, and it's their changes between members that test them. The runs have a frozen core, and on our test molecules r²SCAN's 2p shifts of Al, Si, P and S were on average 6 to 7% larger than all-electron PySCF's, by up to 0.6 eV, and some metals' were off by as large a share or more. A small shift whose initial- and final-state parts nearly cancel can be off by a larger one. A member with unlike atoms of an element gives the sort that its note names. Unless the quantity names an element, that atom can be of another element from one member to the next, as the one that binds comes first. Outside metals each face has its own zero, its vacuum level, so a change of binding energy between faces includes that of their potentials, and spectra wouldn't show it as it stands. Members can differ in their site and coverage, and their own records have the known errors."], "members": [{"member": "β-Si₃N₄(0001) with 6.0 NH₂ and 6.0 NH per nm²", "note": "1s of N in ZrCp(NMe2)3 (which has no bond to the surface), bonded to 2 C and Zr; its sort is unchecked against measurements", "r²SCAN": 402.24, "HSE06": 402.27, "PBEsol": 402.4}, {"member": "hydroxylated α-Al₂O₃(0001), with 15.3 bridging OH per nm²", "note": "1s of N in ZrCp(NMe2)3 (which has no bond to the surface), bonded to 2 C and Zr; its sort is unchecked against measurements", "r²SCAN": 401.83, "HSE06": 401.83, "PBEsol": 402.01}, {"member": "hydroxylated monoclinic HfO₂(-111), with 2.3 terminal OH and 2.3 bridging OH per nm²", "note": "1s of N in ZrCp(NMe2)3, bonded to 2 C and Zr, and to Hf of the surface; its sort is unchecked against measurements", "r²SCAN": 403.09, "HSE06": 403.2, "PBEsol": 403.22}, {"member": "amorphous SiO₂ with 4.1 OH per nm²", "note": "1s of N in ZrCp(NMe2)3 (which has no bond to the surface), bonded to 2 C and Zr; its sort is unchecked against measurements", "r²SCAN": 403.46, "HSE06": 403.46, "PBEsol": 403.6}, {"member": "α-cristobalite SiO₂(101) with 4.9 single silanols per nm²", "note": "1s of N in ZrCp(NMe2)3 (which has no bond to the surface), bonded to 2 C and Zr; its sort is unchecked against measurements", "r²SCAN": 403.39, "HSE06": 403.38, "PBEsol": 403.57}, {"member": "amorphous SiO₂ with 4.1 Si–CH₃ per nm²", "note": "1s of N in ZrCp(NMe2)3 (which has no bond to the surface), bonded to 2 C and Zr; its sort is unchecked against measurements", "r²SCAN": 402.05, "HSE06": 402.07, "PBEsol": 402.2}, {"member": "α-cristobalite SiO₂(101) with 2.4 OSiMe₃ and 2.4 OH per nm²", "note": "1s of N in ZrCp(NMe2)3 (which has no bond to the surface), bonded to 2 C and Zr; its sort is unchecked against measurements", "r²SCAN": 402.05, "HSE06": 402.07, "PBEsol": 402.21}], "agreement": {"margin": 0.1, "all methods": {"on_each_member's_sign": {"agree": 7, "disagree": 0}, "on_each_pair's_order": {"agree": 19, "disagree": 0, "too_close_to_tell": 2}}, "HSE06 against r²SCAN": {"on_each_member's_sign": {"agree": 7, "disagree": 0}, "on_each_pair's_order": {"agree": 19, "disagree": 0, "too_close_to_tell": 2}, "mean_difference": 0.0243, "mean_absolute_difference_as_percent_of_the_mean_size": 0.0, "mean_absolute_difference_in_changes_between_members_as_percent_of_their_mean_size": 5.1}, "PBEsol against r²SCAN": {"on_each_member's_sign": {"agree": 7, "disagree": 0}, "on_each_pair's_order": {"agree": 19, "disagree": 0, "too_close_to_tell": 2}, "mean_difference": 0.157, "mean_absolute_difference_as_percent_of_the_mean_size": 0.0, "mean_absolute_difference_in_changes_between_members_as_percent_of_their_mean_size": 2.8}}}, {"quantity": "C 1s binding energy from the clean face's vacuum level, in eV", "methods_and_checks": ["Plane-wave PAW DFT in VASP 6.6.1, as the difference of total energies with and without a core hole, corrected on a surface for the hole's periodic images. Each functional takes the same structure, which r²SCAN+rVV10 in our DFT code relaxed, mostly from a learned potential's proposal. Each element's binding energies are tied to one measured line, so the functionals' agreement on their size shows little, and it's their changes between members that test them. The runs have a frozen core, and on our test molecules r²SCAN's 2p shifts of Al, Si, P and S were on average 6 to 7% larger than all-electron PySCF's, by up to 0.6 eV, and some metals' were off by as large a share or more. A small shift whose initial- and final-state parts nearly cancel can be off by a larger one. A member with unlike atoms of an element gives the sort that its note names. Unless the quantity names an element, that atom can be of another element from one member to the next, as the one that binds comes first. Outside metals each face has its own zero, its vacuum level, so a change of binding energy between faces includes that of their potentials, and spectra wouldn't show it as it stands. Members can differ in their site and coverage, and their own records have the known errors."], "members": [{"member": "β-Si₃N₄(0001) with 6.0 NH₂ and 6.0 NH per nm²", "note": "1s of C in ZrCp(NMe2)3 (which has no bond to the surface), bonded to 3 H and N; its sort is unchecked against measurements", "r²SCAN": 289.8, "HSE06": 289.83, "PBEsol": 289.74}, {"member": "hydroxylated α-Al₂O₃(0001), with 15.3 bridging OH per nm²", "note": "1s of C in ZrCp(NMe2)3 (which has no bond to the surface), bonded to 3 H and N; its sort is unchecked against measurements", "r²SCAN": 289.59, "HSE06": 289.58, "PBEsol": 289.55}, {"member": "hydroxylated monoclinic HfO₂(-111), with 2.3 terminal OH and 2.3 bridging OH per nm²", "note": "1s of C in ZrCp(NMe2)3, bonded to 3 H and N; its sort is unchecked against measurements", "r²SCAN": 290.87, "HSE06": 290.89, "PBEsol": 290.82}, {"member": "amorphous SiO₂ with 4.1 OH per nm²", "note": "1s of C in ZrCp(NMe2)3 (which has no bond to the surface), bonded to 3 H and N; its sort is unchecked against measurements", "r²SCAN": 291.33, "HSE06": 291.34, "PBEsol": 291.27}, {"member": "α-cristobalite SiO₂(101) with 4.9 single silanols per nm²", "note": "1s of C in ZrCp(NMe2)3 (which has no bond to the surface), bonded to H, 2 C and Zr; its sort is unchecked against measurements", "r²SCAN": 290.32, "HSE06": 290.42, "PBEsol": 290.34}, {"member": "amorphous SiO₂ with 4.1 Si–CH₃ per nm²", "note": "1s of C in ZrCp(NMe2)3 (which has no bond to the surface), bonded to 3 H and N; its sort is unchecked against measurements", "r²SCAN": 289.92, "HSE06": 289.93, "PBEsol": 289.86}, {"member": "α-cristobalite SiO₂(101) with 2.4 OSiMe₃ and 2.4 OH per nm²", "note": "1s of C in ZrCp(NMe2)3 (which has no bond to the surface), bonded to 3 H and N; its sort is unchecked against measurements", "r²SCAN": 289.97, "HSE06": 289.99, "PBEsol": 289.93}], "agreement": {"margin": 0.1, "all methods": {"on_each_member's_sign": {"agree": 7, "disagree": 0}, "on_each_pair's_order": {"agree": 19, "disagree": 0, "too_close_to_tell": 2}}, "HSE06 against r²SCAN": {"on_each_member's_sign": {"agree": 7, "disagree": 0}, "on_each_pair's_order": {"agree": 19, "disagree": 0, "too_close_to_tell": 2}, "mean_difference": 0.0257, "mean_absolute_difference_as_percent_of_the_mean_size": 0.0, "mean_absolute_difference_in_changes_between_members_as_percent_of_their_mean_size": 4.9}, "PBEsol against r²SCAN": {"on_each_member's_sign": {"agree": 7, "disagree": 0}, "on_each_pair's_order": {"agree": 20, "disagree": 0, "too_close_to_tell": 1}, "mean_difference": -0.0414, "mean_absolute_difference_as_percent_of_the_mean_size": 0.0, "mean_absolute_difference_in_changes_between_members_as_percent_of_their_mean_size": 3.9}}}]}